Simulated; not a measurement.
{"property": "capture of carriers at a defect's level", "host": "β-Ga₂O₃", "formula": "Ga2O3", "space_group": "C2/m", "defect": "S on a site of O", "symbol": "S_O", "level": "(+1/0)", "lies_on": "site 1 of O's 3 kinds (3 Ga at a mean 1.91 Å in the crystal)", "series": ["Capture at the levels of S_O in β-Ga₂O₃", "Capture at the (+1/0) level of S_O in β-Ga₂O₃, alone and with a neighbouring defect", "Capture at the (+1/0) level of defects on a site of O in β-Ga₂O₃", "Capture at the (+1/0) level of S on an anion's site, in several hosts"], "method": "Every value is calculated by DFT, and not measured, in our plane-wave PAW DFT code. Each is under its method's name: the screened hybrid HSE06; DD-r²SCAN, which is r²SCAN with a share of 1/ε∞ = 0.265 of unscreened exact exchange; the middle-range hybrid HISS; or plain r²SCAN, whose gap is too narrow. The cell has 170 sites, on r²SCAN's lattice, with one mean-value k-point and smooth cutoffs centred on 510 eV (HSE06 and HISS) and 540 eV (DD-r²SCAN and r²SCAN). Each charge's start came from a search of many sites, shapes and spins in r²SCAN and HSE06, on an earlier build. HSE06 relaxed those starts. To find two states that a downhill path joins, one charge's structure is then given the other charge and relaxed. Each method relaxed both states at those spins, and followed each along the line through the minima, with closed shells kept unpolarised. Lower electronic states were searched for at both minima's structures, and not at the other points. The points take a looser SCF tolerance than the default, which moved a test's energy by under 0.2 meV. Where the carrier leaves its orbital on the defect, the difference of the two curves is extended as a straight line. Levels have Kumagai and Oba's correction (Phys. Rev. B 89, 195205), and count from that method's own band edges. The ions beyond the cell are added, as a second vibration that a point charge displaces, to the relaxation energies, Huang–Rhys factors, light, barriers and cross-sections. Cross-sections follow Alkauskas, Yan and Van de Walle (Phys. Rev. B 90, 075202), on each method's anharmonic curves. All take HSE06's electron–phonon coupling with the bands within 26 meV of the edge, uncorrected for the cell's charge, and a point charge's Sommerfeld factor at HSE06's harmonic mean mass. That analysis is by our own code. There is no spin–orbit coupling, dispersion term, vibrational entropy or narrowing of the gap by vibrations.", "lab_check": {"result": "This kind missed most of the marks that were set before it was compared with measurements. Only its levels passed. The figures are HSE06's, mostly for Si, Ge and GaN, and no gate oxide or silicon nitride was checked.", "levels": "Passed in HSE06 and DD-r²SCAN, and missed in the other two. 55 of 57 were found, and missed by 0.13 eV on average (10% of the gap), and by up to 0.67. DD-r²SCAN's missed by 0.13, HISS's by 0.18 and r²SCAN's by 0.28. Differences within a host missed by 0.14 eV, which is 90% of their mean size, though those over 0.2 eV had the right sign in 93% of pairs. The only three in oxides (Ga₂O₃ and ZnO) were all about 0.4 eV too shallow (34 to 71% of their depth). HSE06's gaps of GaN and AlN are 8% too narrow, and the other hybrids' 5 to 16% too wide. Oxides' gaps may be further off.", "relaxation_energies": "Missed. 20 were too large by 0.17 eV on average (53% of the measured mean), as an offset and not a factor, and the other hybrids' were larger still. In GaN about 0.07 eV of that comes from how the measured ones are defined. Changes within a host were good to 28%, and those over 0.1 eV had the right sign in 96% of pairs. Ten phonon energies were 37% too low, largely as they leave out the ions beyond the cell.", "light": "Missed. All 16 energies were too low, by 0.45 eV on average (17%; DD-r²SCAN's missed by 12% and HISS's by 11%) and by up to 1.3 in ZnO, though changes over 0.2 eV within a host all had the right sign. Ten widths in GaN were within 11% on average, but their order was unreliable.", "cross_sections": "Missed badly. 30 of 44 got a value. The 16 that release under three times their relaxation energy were off by a median factor of 10, and by up to 10⁵. The other 14 were off by a median factor of about 6,000, and by up to 10¹⁰ or more, nearly all too low, as were all 7 at attractive centres.", "barriers": "Missed. The cross-sections' own had a value for only 11, which missed by 0.02 eV on average, or as much as their size. Of the 16 classical barriers on the curves, 8 were under 0.1 eV, and the rest were 0.12 to 2.3 eV. So a high barrier or a small cross-section here doesn't show that the real capture is slow."}, "known_error": "A random sample, of 69 levels of 25 defects, was repeated in HSE06 in a cell about twice as large, at one k-point. In gaps over 2 eV the levels moved by 0.3% of the gap on average, the relaxation energies by 1.5% of their mean and the barriers by 5% of theirs. In narrower gaps those were 1.3%, 7% and 27%, the last mostly in a few cases. Cross-sections typically moved under twofold, but at worst by over 10⁵ (in Ge). By the later, fuller set of those repeats, about one in nine distances between the minima, and one in seven Huang–Rhys factors, moved by 10% or more. Searching 26 crossings in all coordinates changed their barriers by about 20% of their mean, and lowered 5 by over 0.1 eV. In a small cell, VASP's HSE06 repeated 172 sums of the two relaxation energies to 0.3% of their mean in the wider gaps, and to 0.5% in the narrower. In one more it ended in another electronic state, and was 55% higher. A barrier that rests on an extended curve is rough. Searching 61 defects again, with three times the random moves, found a lower state at 7 of their 183 stable charges (4%).", "definitions": "Q is the mass-weighted distance along the straight line from the higher charge's minimum (x = 0) to the lower's (x = 1). A charge's relaxation energy is its energy at the other's structure above its own minimum. Its phonon energy is from the cell's curvature along Q about that minimum, and its Huang–Rhys factor counts the phonons in its relaxation. A barrier on the curves is the least classical energy at which the two states meet, with the carrier at its band's edge. Tunnelling or a crossing off the line can make a real activation energy far lower, and a repulsive centre's field adds to it. Marcus's is (released − λ)²/4λ, for the mean relaxation energy λ, where the two are within twofold. A capture is inverted if it releases more than the final charge's relaxation energy. Light's energies are vertical ones, between the level and that band's edge. They're given where they lie in the gap and both charges keep the carrier on the defect, and don't show that it glows. A width is at half height, for a Gaussian. It takes one vibration along the line for all those in the cell, and so is narrower than they would give wherever soft and stiff ones both take part. A cross-section is for direct capture by many phonons alone, into one final structure, and is the coefficient over √(3kT/m), with the density-of-states mass. It leaves out capture through excited or hydrogen-like states, other vibrations, Auger capture and light, so a real one can be far larger. The carrier is taken to be in its band, though many oxides trap holes by themselves. A host's atom between the sites, with an empty site beside it, has sometimes just swung aside by about 1 Å, with its bonds whole. A small v is a vacancy.", "notes_with_values_in_HSE06_unless_they_name_another_method": ["In this host HSE06 traps a hole with no defect, about 0.24 eV from its band's edge. So a defect binds one only by as much as its level is deeper than that."], "band_gap_eV": {"HSE06": 4.21, "DD-r²SCAN": 5.54, "HISS": 5.39, "r²SCAN": 3.02}, "level_above_valence_band_eV": {"HSE06": 1.05, "DD-r²SCAN": 1.73, "HISS": 1.61, "r²SCAN": 0.38}, "distance_between_the_minima_u½Å": {"HSE06": 2.51, "DD-r²SCAN": 2.86, "HISS": 2.89, "r²SCAN": 2.3}, "longest_move_of_an_atom_Å": {"HSE06": 0.21, "DD-r²SCAN": 0.23, "HISS": 0.23, "r²SCAN": 0.17}, "part_of_each_relaxation_energy_from_ions_beyond_the_cell_eV": 0.3, "states": [{"charge": 1, "net_spin_μB": 1, "structure_in_HSE06": "One S lies 0.47 Å from a 3-fold site of O, with 3 Ga at 2.22 to 2.46 Å and 3 O at 2.55 to 2.84 Å.", "relaxation_is_a_rough_one_from_an_extended_curve_in": "r²SCAN", "relaxation_energy_eV": {"HSE06": 0.89, "DD-r²SCAN": 1.0, "HISS": 1.06, "r²SCAN": 0.66}, "phonon_energy_meV": {"HSE06": 29, "DD-r²SCAN": 27, "HISS": 28, "r²SCAN": 26}, "Huang_Rhys_factor": {"HSE06": 24.0, "DD-r²SCAN": 29.0, "HISS": 31.0, "r²SCAN": 18.0}}, {"charge": 0, "net_spin_μB": 0, "structure_in_HSE06": "One S lies 0.42 Å from a 3-fold site of O, with 3 Ga at 2.18 to 2.28 Å and 2 O at 2.83 Å.", "relaxation_energy_eV": {"HSE06": 1.18, "DD-r²SCAN": 1.11, "HISS": 1.15, "r²SCAN": 0.85}, "phonon_energy_meV": {"HSE06": 35, "DD-r²SCAN": 29, "HISS": 30, "r²SCAN": 30}, "Huang_Rhys_factor": {"HSE06": 29.0, "DD-r²SCAN": 31.0, "HISS": 32.0, "r²SCAN": 22.0}}], "electron_capture": {"reaction": "S_O(+1) + e⁻ → S_O(0)", "centre": "attractive", "energy_released_eV": {"HSE06": 3.16, "DD-r²SCAN": 3.81, "HISS": 3.78, "r²SCAN": 2.64}, "Marcus's_barrier_eV": {"HSE06": 1.09, "DD-r²SCAN": 1.81, "HISS": 1.62, "r²SCAN": 1.18}, "emitted_light_eV": {"HSE06": 1.97, "DD-r²SCAN": 2.7, "HISS": 2.63, "r²SCAN": 1.79}, "its_width_at_0_K_eV": {"HSE06": 0.57, "DD-r²SCAN": 0.51, "HISS": 0.52, "r²SCAN": 0.48}, "absorbed_light_that_frees_the_carrier_eV": {"HSE06": 4.04, "DD-r²SCAN": 4.81, "HISS": 4.83}, "doubts_on_the_cross_section": "An attractive centre often captures much faster through its hydrogen-like states.", "direct_multiphonon_cross_section_at_300_K_cm²": {"HSE06": 1.6e-22, "DD-r²SCAN": "under 1e-24", "HISS": "under 1e-24", "r²SCAN": 2.1e-23}, "in_HSE06": {"coupling_eV_per_u½Å": 0.0046, "coupling_taken_at": "S_O(0)", "Sommerfeld_factor_at_300_K": 7.7, "coefficient_at_300_K_cm³_per_s": 3.7e-15, "cross_section_cm²": {"150 K": 5.5e-24, "450 K": 3.1e-21}, "its_activation_energy_near_300_K_eV": 0.18}}, "hole_capture": {"reaction": "S_O(0) + h⁺ → S_O(+1)", "centre": "neutral", "energy_released_eV": {"HSE06": 1.05, "DD-r²SCAN": 1.73, "HISS": 1.61, "r²SCAN": 0.38}, "barrier_rests_on_an_extended_curve_in": "r²SCAN", "barrier_on_the_curves_eV": {"HSE06": 0.01, "HISS": 0.09, "r²SCAN": 0.04}, "Marcus's_barrier_eV": {"HSE06": 0.0, "DD-r²SCAN": 0.11, "HISS": 0.06, "r²SCAN": 0.05}, "emitted_light_eV": {"HSE06": 0.16, "DD-r²SCAN": 0.73, "HISS": 0.56}, "its_width_at_0_K_eV": {"DD-r²SCAN": 0.47}, "absorbed_light_that_frees_the_carrier_eV": {"HSE06": 2.23, "DD-r²SCAN": 2.84, "HISS": 2.76, "r²SCAN": 1.23}, "doubts_on_the_cross_section": "A value over 1.1e-14 cm² passes what s-wave scattering allows at 300 K, so it only shows that the capture is very fast.", "direct_multiphonon_cross_section_at_300_K_cm²": {"HSE06": 1.6e-14, "DD-r²SCAN": 4.2e-16, "HISS": 2.7e-15, "r²SCAN": 5.2e-15}, "its_range_among_the_hybrids_in_decades": 1.6, "in_HSE06": {"coupling_eV_per_u½Å": 0.024, "coupling_taken_at": "S_O(+1)", "Sommerfeld_factor_at_300_K": 1.0, "coefficient_at_300_K_cm³_per_s": 9.5e-08, "cross_section_cm²": {"150 K": 2.2e-14, "450 K": 1.3e-14}, "its_activation_energy_near_300_K_eV": -0.01}}, "agreement_between_methods": {"the_level_lies": {"in the gap's lower half": "HSE06, DD-r²SCAN, HISS and r²SCAN"}, "the_lower_barrier_on_the_curves_is": {"the hole's": "HSE06, DD-r²SCAN, HISS and r²SCAN"}, "the_electron's_capture_is": {"inverted": "HSE06, DD-r²SCAN, HISS and r²SCAN"}, "the_hole's_capture_is": {"inverted": "HSE06, DD-r²SCAN and HISS", "not inverted": "r²SCAN"}, "range_of_λ_among_the_hybrids_as_percent_of_its_mean": 6}, "atoms_in_HSE06": {"orbital_that_takes_the_carrier": "By Löwdin's projections at x = 0.5 and one k-point, which can make like atoms differ, it has 52% on S1 (mostly p) and 19% on O1 (mostly p), and 2% on the half of the atoms that is furthest from the defect.", "bonds_and_near_distances_that_change_most_Å_from_+1_to_0": ["S1–O1 2.55 → 2.85", "Ga3–S1 2.458 → 2.277", "Ga5–O1 2.063 → 1.910", "Ga3–O3 2.062 → 2.125", "Ga3–O4 2.002 → 2.063", "O5–Ga4 2.035 → 2.086", "O1–Ga4 1.992 → 1.942"], "columns": "atom | place at x = 0, in Å from the defect's middle | move to x = 1, in Å | moments at x = 0 and 1, in μB | Bader charges likewise", "nearest_atoms": ["S1 | 0.00 0.00 0.00 | 0.01 0.10 0.11 | 0.51 0.00 | -0.65 -1.01", "Ga1 | -1.02 0.07 -1.98 | 0.05 0.03 0.14 | 0.01 0.00 | 1.87 1.84", "Ga2 | -0.79 -1.58 1.50 | 0.00 0.05 -0.01 | 0.01 0.00 | 1.97 1.95", "Ga3 | -0.77 1.76 1.54 | -0.02 -0.03 -0.06 | 0.04 0.00 | 1.98 1.95", "O1 | 1.95 -1.34 -0.95 | 0.16 -0.11 -0.09 | 0.24 0.00 | -1.21 -1.34", "O2 | 2.07 1.64 -1.03 | 0.04 0.00 -0.01 | 0.02 0.00 | -1.33 -1.34", "O3 | -0.91 0.11 2.77 | -0.01 -0.01 0.07 | 0.02 0.00 | -1.33 -1.35", "O4 | 1.15 1.67 2.11 | 0.01 0.02 0.04 | 0.00 0.00 | -1.34 -1.35", "Ga4 | 2.38 0.14 -2.22 | -0.01 -0.04 0.03 | 0.00 0.00 | 2.05 2.05", "Ga5 | 2.33 -2.95 -2.19 | 0.04 -0.01 0.01 | 0.01 0.00 | 2.05 2.05", "O5 | 2.53 1.62 -3.60 | 0.00 0.00 0.00 | 0.00 0.00 | -1.35 -1.35"]}, "curves_in_HSE06": {"columns": "x | Q in u½Å | the cell's energy in eV above its own minimum, of S_O(+1) | of S_O(0). Brackets mark a point that the curve leaves out, as one charge's electrons are changing their state there or before it, and a dash one that wasn't obtained.", "points": ["-1.92 | -4.82 | 2.585 | (6.214)", "-1.42 | -3.57 | 1.407 | (4.785)", "-0.95 | -2.38 | 0.609 | 3.237", "-0.47 | -1.18 | 0.147 | 1.887", "0.00 | 0.00 | 0.000 | 0.886", "0.25 | 0.63 | 0.040 | 0.503", "0.50 | 1.25 | 0.156 | 0.226", "0.75 | 1.88 | 0.342 | 0.057", "1.00 | 2.51 | 0.590 | 0.000", "1.39 | 3.49 | 1.078 | 0.146", "1.79 | 4.50 | (1.703) | 0.611", "2.19 | 5.49 | – | 1.414", "2.59 | 6.50 | – | 2.618"]}, "host_crystal": {"primitive_cell_Å": ["0.0000 3.0398 0.0000", "-1.3888 0.0000 5.6410", "6.1283 -1.5199 0.0022"], "supercell_matrix": [[-2, -2, -1], [-4, 1, 0], [1, -1, -2]], "nearest_image_Å": 12.6, "means_over_directions_in_r²SCAN": {"optical_permittivity": 3.78, "static_permittivity": 11.0, "mean_longitudinal_optical_phonon_meV": 80}, "masses_of_one_band_and_valley_in_HSE06": {"electron": {"density_of_states": 0.27, "harmonic_mean": 0.27}, "hole": {"density_of_states": 3.7, "harmonic_mean": 3.6}}}, "notes_on_the_results": {"notes_with_values_in_HSE06_unless_they_name_another_method": ["S_O(+1) is never the lowest charge (a negative U), by at least 0.51 eV: +2 and 0 are equal at 1.56 eV from the valence band's edge."]}, "run_times": ["HSE06 relaxation and search for lower electronic states in our DFT code, 3 runs (170 atoms): 20 to 28 s each on one H100.", "HSE06 in our DFT code: both charges' relaxations, the points of both curves, and the searches for lower electronic states (170 atoms): 183 s on one H100.", "HSE06 relaxation of the perfect supercell, and band edges in the primitive cell, in our DFT code (170 atoms): 19 s on one H200.", "HSE06 electron–phonon couplings with the band edges in our DFT code (170 atoms): 174 s on one H100.", "DD-r²SCAN in our DFT code: both charges' relaxations, the points of both curves, and the searches for lower electronic states (170 atoms): 258 s on one H100.", "DD-r²SCAN relaxation of the perfect supercell, and band edges in the primitive cell, in our DFT code (170 atoms): 17 s on one H200.", "HISS in our DFT code: both charges' relaxations, the points of both curves, and the searches for lower electronic states (170 atoms): 248 s on one H100.", "HISS relaxation of the perfect supercell, and band edges in the primitive cell, in our DFT code (170 atoms): 51 s on one H200.", "r²SCAN in our DFT code: both charges' relaxations, the points of both curves, and the searches for lower electronic states (170 atoms): 876 s on 32 vCPUs (AMD EPYC 9755).", "r²SCAN relaxation of the perfect supercell, and band edges in the primitive cell, in our DFT code (170 atoms): 20 s on 32 vCPUs (AMD EPYC)."]}